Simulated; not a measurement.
{"formula": "La2ZnSi3", "space_group": "Fmmm", "property": "Bader charges", "method": {"name": "r²SCAN, with Bader's analysis of the density", "program": "our DFT code", "known_error": "In our tests on over 100 crystals, our DFT code's and VASP's mean charges of an element differed by 0.01 e in the median, and by about 0.3 e at most, in perchlorates, where our DFT code's match a calculation with all the electrons."}, "notes": ["A Bader charge is not an oxidation state: in a salt it's usually smaller, and in an alloy it also counts how the atoms share the space.", "Our own script averages the atoms' charges, and gives any maximum of the density on a bond between two like atoms of a non-metal or metalloid to those atoms.", "Electrons between the atoms, as in an electride, count as an atom's unless the density has a maximum there."], "values": {"mean_charges_e": {"La": 1.38, "Zn": -0.41, "Si": -0.79}, "mean_basin_volumes_Å3": {"La": 23.2, "Zn": 18.4, "Si": 22.1}}, "structure": {"cell": {"a": 8.221, "b": 8.967, "c": 14.222}, "sites": [["La", "8f", 0.25, 0.25, 0.25], ["La", "8h", 0, 0.2444, 0], ["Zn", "8i", 0, 0, 0.3339], ["Si", "8i", 0, 0, 0.1667], ["Si", "16n", 0.2501, 0, 0.0833]], "relaxed_in": "r²SCAN", "starting_structure": "a calculated one from the Alexandria database"}, "ground_state": {"method": "r²SCAN", "program": "our DFT code", "energy_above_hull_meV_per_atom": 0, "magnetic_order": "none"}, "run_times": {"this_property": ["Our DFT code, r²SCAN single point with Bader charges (12 atoms, 360 k-points): 18 s on 16 vCPUs (Intel Xeon)."]}}